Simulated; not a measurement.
{"formula": "La2RhIrAl4", "space_group": "Amm2", "property": "relaxed structure and formation energy", "method": {"name": "r²SCAN", "program": "dft", "known_error": "On alloys and other crystals with few anions or none in our tests, it missed measured formation enthalpies by 0.05 eV per atom and volumes by 1.5% on average. Its competing phases and elements may have used any of our builds. Put on one zero, their energies agreed within 0.13 meV per atom in nine of ten, but about one magnetic run in fifty ended in another state."}, "notes": ["A learned potential took the relaxation's first steps, and DFT finished it. No distortion of lower symmetry was looked for, except any that an order of spins or orbitals brings, so the crystal may be unstable against one.", "The values with spin–orbit coupling rest on a further run, with no atom moved. All the others leave it out.", "The hull is built from a list of measured and predicted phases of these elements, in the same method. Most of those were relaxed by a learned potential and then loosely by DFT, which in a few left the potential's cell as it was.", "In our tests the cohesive energies of 22 transition metals missed by 0.4 eV per atom on average, and a compound carries its elements' errors in proportion.", "The states at the Fermi level are averaged over about 0.1 eV.", "A label such as La1 counts that element's sites, in the structure's order.", "The formation energy is relative to double hcp La, fcc Rh, fcc Ir and fcc Al.", "Our list of phases has no other structure of this formula, so none was compared."], "values": {"formation_energy_eV_per_atom": -0.853, "energy_above_hull_meV_per_atom": 1, "cohesive_energy_eV_per_atom": 5.2, "band_gap_eV": 0.0, "states_at_fermi_level_per_eV_per_atom": 0.63, "unenhanced_sommerfeld_coefficient_mJ_per_K2_per_mol_of_atoms": 1.48, "density_g_per_cm3": 6.79, "volume_Å3_per_atom": 20.82, "magnetic_order": "none", "formation_energy_with_spin_orbit_eV_per_atom": -0.852, "band_gap_with_spin_orbit_eV": 0.0, "states_at_fermi_level_with_spin_orbit_per_eV_per_atom": 0.6, "dimensions_of_bonding": 3, "is_polar": true, "nearest_neighbours_Å": {"Ir–Al": 2.55, "Rh–Al": 2.57, "La–Rh": 2.84, "La–Ir": 2.89}, "neighbours": {"La1": "3 Rh (1 at 2.84 and 2 at 3.31 Å), 10 Al (2 at 3.27, 4 at 3.35 and 4 at 3.51 Å) and 2 La at 3.82 Å", "La2": "3 Ir (1 at 2.89 and 2 at 3.26 Å), 10 Al (2 at 3.25, 4 at 3.34 and 4 at 3.53 Å) and 2 La at 3.82 Å", "Rh": "6 Al (2 at 2.57 and 4 at 2.58 Å) and 3 La (1 at 2.84 and 2 at 3.31 Å)", "Ir": "6 Al (2 at 2.55 and 4 at 2.58 Å) and 3 La (1 at 2.89 and 2 at 3.26 Å)", "Al1": "1 Ir at 2.55 Å, 2 Rh at 2.58 Å, 3 Al (1 at 2.80 and 2 at 2.83 Å) and 5 La (1 at 3.27, 2 at 3.34 and 2 at 3.51 Å)", "Al2": "1 Rh at 2.57 Å, 2 Ir at 2.58 Å, 3 Al (1 at 2.79 and 2 at 2.83 Å) and 5 La (1 at 3.25, 2 at 3.35 and 2 at 3.53 Å)"}, "lowest_mixture_of_other_formulas": [{"formula": "LaIrAl2", "space_group": "Cmcm", "share_of_atoms": 0.5, "formation_energy_eV_per_atom": -0.871, "structure_is_by_analogy": true}, {"formula": "LaRhAl2", "space_group": "Cmcm", "share_of_atoms": 0.5, "formation_energy_eV_per_atom": -0.837, "structure_is_by_analogy": true}], "energy_above_that_mixture_meV_per_atom": 1}, "structure": {"cell": {"a": 7.289, "b": 4.252, "c": 10.746}, "sites": [["La", "2a", 0, 0, 0], ["La", "2b", 0.5, 0, 0.1076], ["Rh", "2a", 0, 0, 0.2639], ["Ir", "2b", 0.5, 0, 0.8382], ["Al", "4c", 0.192, 0, 0.7251], ["Al", "4c", 0.3084, 0, 0.3803]], "relaxed_in": "r²SCAN", "before_relaxation": {"source": "a calculated one from the Open Quantum Materials Database", "space_group": "Amm2", "cell": {"a": 7.361, "b": 4.277, "c": 10.553}, "sites": [["La", "2a", 0, 0, 0], ["La", "2b", 0.5, 0, 0.1153], ["Rh", "2a", 0, 0, 0.2681], ["Ir", "2b", 0.5, 0, 0.8424], ["Al", "4c", 0.1931, 0, 0.7231], ["Al", "4c", 0.3072, 0, 0.3903]]}}, "notes_on_the_results": {"notes": ["The relaxed crystal is itself among the listed phases, one from OQMD.", "No lower state came from starting with parallel or opposed spins."]}, "run_times": {"relaxation_and_ground_state": ["The learned potential PET-MAD, first guess at the structure, which DFT may not use (8 atoms): 11 s on 4 vCPUs (AMD EPYC).", "r²SCAN single point, 9 runs (8 atoms): from 11 s (240 k-points, light settings) to 23 s (240 k-points, spin-polarised, light settings) on 4 vCPUs (AMD EPYC), summing to 2.7 min.", "r²SCAN single point, 4 runs (16 atoms, spin-polarised, light settings): from 16 s to 28 s (both of those: 120 k-points) on 16 vCPUs, summing to 94 s.", "r²SCAN relaxation, 2 runs (8 atoms): 14 s (240 k-points, 7 steps) and 15 s (540 k-points, 5 steps) on 16 vCPUs (AMD EPYC).", "r²SCAN single point with band energies (8 atoms, 300 k-points, bands at 244 k-points): 14 s on 16 vCPUs (AMD EPYC).", "r²SCAN single point with density of states (8 atoms, 108 k-points, 864-point k-mesh for the density of states): 20 s on 4 vCPUs (AMD EPYC).", "r²SCAN+SOC single point with density of states (8 atoms, 108 k-points, 864-point k-mesh for the density of states): 24 s on 16 vCPUs (AMD EPYC).", "Together these used 56 vCPU-minutes."]}}